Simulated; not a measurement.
{"film": "amorphous In–Si oxide (In:Si = 14:1)", "defect": "one added H", "series": "Added H atoms in amorphous In–Si oxide (In:Si = 14:1), from site to site", "method": "Plane-wave PAW DFT in our DFT code, at the one k-point (¼, ¼, ¼) and at the film's own fixed lattice. r²SCAN found the structures, with the middle of a smooth cutoff at 330 eV in the searches and then at 540 eV. HSE06, DD-PBE0 and HISS are single points at those structures, at 510 eV. DD-PBE0 has 1/ε∞ = 0.252 of exact exchange, by the film's calculated ε∞, and HISS is a double range-separated hybrid. An even number of electrons was relaxed without spin, and then tested for a lower magnetic state in r²SCAN, but in the hybrids only at saddles with a narrow gap. \"HSE06, relaxed\" is no single point, but has each structure converged again in HSE06. At each charge DFT relaxed starting structures about the site, and for a full shell that stayed there a learned potential proposed more. The lowest form at the site was taken, which needn't be the lowest in the cell. Where hops were searched, it then settled, step by step, into any lower minimum that it reaches with its electrons kept, either over less than 0.2 eV or, if that minimum is no hop away, by a way no higher than its lowest hop. Values are for the settled form unless they say otherwise. H was searched throughout one sphere, of radius 3.5 Å about an O, so its forms lie at different places. At +1 it's a hydroxyl. At −1 it was searched as H⁻ on metal, and separately as a hydroxyl beside two electrons that metals trap within 4.2 Å of the H, and a level takes the lower of those in each method unless it says otherwise. That second search mostly began by drawing two metals together as the O between them made way, or by making room for a lone pair on any Sn, Sb or Ge. It had no learned potential, hops or settling, so how fast its form arises is unknown, and charge 0 wasn't started from it. A formation energy has the Fermi level at the conduction edge, counts O from ½O₂ and H from ½H₂ at rest, and has Kumagai and Oba's correction for a charge's images. A level (q/q′) is the Fermi level at which those charges tie. Levels are counted from the same method's conduction edge in the perfect cell, with its atoms at rest, so a negative one is in the gap and a positive one in the band. That edge is at Γ, from a 2×2×2 mesh. Electrons that spread over more than a quarter of the atoms are the band's, and give no value. Atoms' shares and charges, lengths and harmonic wavenumbers are r²SCAN's. A free energy adds the ideal gas and three modes for each atom that comes or goes, and no other change in the film's vibrations or edges. To see whether the glass itself had relaxed, each full shell's form was undone, with any missing O put back in the best of up to 25 holes. A form one hop away wasn't, and may include such a gain. It's the end of one of the lowest few hops, and others may end lower. A metal counts as bonded to O and to H within 2.65 and 2.45 Å for In and 2.15 and 1.95 Å for Si. A bond to O is broken or made if it passes that by 0.15 Å on both sides. Coordinates are in Å from the O, the vacant site, the H or the middle of two H.", "film's_making": "The film is modelled by 6 cubic and periodic cells of 152 atoms, with no surface and no hydrogen of their own. They're fully oxidised (In at +3, Si at +4), so no cation dopes them, and they have no carriers. A learned potential cooled each from a melt, at 30 K/ps from 1,900 to 700 K, at no pressure. Its cations began mixed at random, and cells so small can't show whether they would separate. 1 more of this film's cells was dropped for beginning to crystallise. r²SCAN relaxed the cells to zero pressure, though a cube keeps a shear stress, mostly of 1 to 2 GPa, and aged them: it put a vacancy (neutral, and +2) or a proton at each O, or a hydride beside each metal atom, relaxed, undid that and relaxed again, and kept forms that were over 0.04 eV lower with no O–O or metal–metal bond. A wider search can still find lower ones. A sputtered or ALD film isn't made so, and its structure may differ.", "known_errors": "A random sample of defects was repeated, across some tens of amorphous oxides of In or Sn with various other cations. At the same structures, 34 r²SCAN levels differed in VASP by 0.03 eV, and 70 formation energies by 0.05 (root mean squares; 2 and 4% of the gap). From each method's conduction edge, 136 levels lay on average 0.53 eV higher in r²SCAN than in the RPA with G₀W₀'s edge, and 0.38 higher in HSE06 (20 and 14% of G₀W₀'s gap). DD-PBE0's and HISS's differed from the RPA's by 2 and 4% of it (root mean squares), though their gaps are 19 and 23% wider. None of those was a one-electron level, or that of a hydroxyl's own search. At 16 sites in ten oxides with other cations than In, Ga and Zn, about 50% more starts were added to r²SCAN's search for a hydroxyl at −1. Fourteen kept their energy within 0.05 eV. One came out 0.09 eV higher, and one 0.74 lower, which lowers its level by about a third of r²SCAN's gap. The following tests are of the same methods in amorphous In–Ga–Zn oxides. At 34 sites r²SCAN's search was repeated with twice the effort and another seed. Of their 60 forms, 49 kept their energy within 0.05 eV. Seven came out lower, by up to 0.4 eV (about 30% of r²SCAN's gap), and four higher, by up to 0.75. Forms in five compositions were relaxed again in cells eight times as large, in r²SCAN at the lower cutoff and with no new search. Some bare vacancies then gave their electrons to the band, and fell by 0.4 to 1.5 eV (30% of r²SCAN's gap or more), so the small cell can hold forms that a film wouldn't. They were all three neutral ones whose filled level lay within 0.3 eV of the conduction edge, three of 13 from there to 0.7, and seven of nine at +1 within 0.6, but none of 13 deeper forms. With electrons kept at the defect, 39 levels moved by 0.05 eV (root mean square; 4% of that gap), and 81 formation energies by 0.06, but 20 others, in which more than five atoms move over 0.5 Å, by 0.18 (15%). Those tests were made before the hydroxyl was searched at −1. With about twice the starts its energy stayed within 0.05 eV at 17 of 24 sites, fell at six, by up to 0.3 eV (about 25% of r²SCAN's gap), and rose at one, by 0.4. A site then also starts from the whole cell's other minima, which lowered about one in eight, by a median of 0.3 eV and up to 1.2. Others may be missed by as much. In cells eight times as large, 20 forms with two electrons trapped beside one H were relaxed again too. Five of the nine whose filled level lay over r²SCAN's conduction edge or within 0.3 eV of it gave them to the band, but none of 11 deeper ones. With their electrons kept, their levels moved by 0.05 eV (root mean square; 3% of r²SCAN's gap). With the hydroxyl, 13 r²SCAN levels differed in VASP by 0.02 eV (2% of the gap), and 11 lay on average 0.57 eV over the RPA's, HSE06's 0.36 over, DD-PBE0's 0.04 under and HISS's 0.06 over (19, 12, 1 and 2% of G₀W₀'s gap). The correction for images puts its whole charge at the H, which by a model of two point charges lowers its level by about 0.02 eV.", "lab_check": "Nothing that this method gives for defects in this film has been checked against measurements. Against six measured amorphous oxides with Sn or Mg, HSE06's gaps were on average 31% too narrow, and HISS's and DD-PBE0's 12 and 15% off (root mean squares). What follows is of the same method in oxides of In, Ga and Zn alone. We found no measured thermodynamic level or formation energy of this defect in an amorphous film, so those and their trends with composition are unchecked. r²SCAN and HSE06 make H a shallow donor in crystalline ZnO, In₂O₃ and β-Ga₂O₃, as H or muonium is observed to be, while DD-PBE0 and HISS put its (+1/−1) level 0.3 eV under β-Ga₂O₃'s conduction edge. In dense amorphous InGaZnO₄ each method makes the lowest H⁺ stabler than the lowest H⁻ up to the conduction edge, in all eight cells, and in HSE06 no neutral atom was stable at any of 58 sites, as measured carriers and muons imply. A hydroxyl beside two trapped electrons, which was searched after that check, is stabler than the cell's lowest H⁺ at the edge in one of them in DD-PBE0 and HISS, and in none in r²SCAN or HSE06. With no bar set, H⁻'s filled level there (at the 50 or so sites where it stood out from the valence band) was on average 27% shallower in HSE06 than a measured state that grows with H but may be OH's, and 3 to 6% deeper in HISS and DD-PBE0. Five of hydrogen's harmonic wavenumbers in crystalline ZnO and In₂O₃ were 5.3% from measured ones in r²SCAN (root mean square, with the stretches' anharmonicity taken out), which just misses our bar of 5%. HSE06's gap of amorphous InGaZnO₄ is 21% under measured ones, and DD-PBE0's and HISS's are 8 to 9% over.", "cell": {"atoms": "In56 Si4 O92", "side_Å": 12.56, "film's_density_g/cm³": 6.66}, "site": "cell 1, site 74, an O that was chosen at random, apart from its cell's others", "cell's_gap_eV": {"r²SCAN": 1.06, "HSE06": 2.05, "DD-PBE0": 2.76, "HISS": 3.02, "HSE06, relaxed": 2.12}, "calculated_static_permittivity_in_the_correction": 15.2, "charges": [{"charge": "+1", "starting_structures": "56, of which 8 went to another place or bonding", "hydrogen_is": "a hydroxyl", "hydrogen": [{"nearest_O_Å": 0.975, "next_O_Å": 2.1, "between_those_O_Å": 2.69, "nearest_O's_metals": "In at 2.23 Å (7 O), In at 2.26 Å (6 O), In at 2.29 Å (6 O)", "Bader_charge_e": 0.58}], "from_the_chosen_site_Å": 3.16, "film's_change": {"furthest_move": "O by 0.22 Å"}, "atoms_within_3.5_Å_xyz": "H 0.00 0.00 0.00; O -0.81 -0.46 -0.29; O 0.65 1.62 -1.17; O -0.05 1.25 1.79; In -0.26 0.16 -2.42; In -1.88 -0.19 1.65; O 1.07 -1.50 -1.83; In -0.24 -2.64 -0.38; In -0.59 2.62 0.19; O -0.78 -2.22 1.76; O 3.09 0.27 0.37; In 2.79 -1.52 -0.55; In 2.31 1.07 2.20; O -3.35 0.37 -0.14", "H's_wavenumbers_cm⁻¹": [3563, 970, 841], "formation_energy_eV": {"r²SCAN": -1.37, "HSE06": -1.25, "DD-PBE0": -0.94, "HISS": -0.89, "HSE06, relaxed": -1.21}, "of_which_the_images'_correction_in_r²SCAN_eV": 0.11, "to_add_for_a_free_energy_eV": {"for its H, against 0.05 bar of H₂": {"100 °C": 0.45, "250 °C": 0.57}}}, {"charge": "0", "searched_without": "any start from the hydroxyl beside trapped electrons, which with one electron may be a form too, and the lowest", "starting_structures": "2, of which 2 gave electrons to the conduction band", "no_form": "r²SCAN found none here, and the hybrids weren't tried."}, {"charge": "−1", "searched_as": "H⁻ on metal", "starting_structures": "45, of which 17 gave electrons to the conduction band and 5 went to another place or bonding", "hydrogen_is": "H on metal", "hydrogen": [{"nearest_O_Å": 2.428, "its_metals": "In at 1.74 Å (5 O)", "Bader_charge_e": -0.38}], "from_the_chosen_site_Å": 2.82, "film's_change": {"furthest_move": "O by 1.42 Å", "move_over_0.5_Å": "1 O", "bonds_broken": "1 In–O", "bonds_made": "2 In–O"}, "atoms_within_3.5_Å_xyz": "H 0.00 0.00 0.00; In 1.54 -0.76 0.30; O -1.26 1.64 1.27; O -1.03 -1.50 -2.06; O -1.25 -2.02 1.40; O 0.43 1.91 -1.95; In -2.45 -0.14 1.30; O 1.89 -0.58 -2.01; O 1.19 -0.70 2.48; In -0.44 2.82 -0.24; In 0.09 0.13 -2.90; In 0.35 1.29 2.79; O 1.05 -2.89 -0.80; O 3.09 0.82 0.14; O 1.27 2.69 1.19; In -1.10 -2.98 -0.43", "H's_wavenumbers_cm⁻¹": [1682, 712, 555], "highest_filled_Kohn–Sham_level_with_over_8%_on_H,_where_near_or_over_the_valence_edge_eV": {"r²SCAN": -0.87, "HSE06": -1.68, "DD-PBE0": -2.38, "HISS": -2.49, "HSE06, relaxed": -1.73}, "formation_energy_eV": {"r²SCAN": 1.19, "HSE06": 0.98, "DD-PBE0": 0.66, "HISS": 0.41, "HSE06, relaxed": 0.95}, "of_which_the_images'_correction_in_r²SCAN_eV": 0.09, "to_add_for_a_free_energy_eV": {"for its H, against 0.05 bar of H₂": {"100 °C": 0.3, "250 °C": 0.41}}}, {"charge": "−1", "searched_as": "a hydroxyl beside two trapped electrons", "starting_structures": "97, of which 72 gave electrons to the conduction band, 2 trapped their charge elsewhere in the film and 2 went to another place or bonding", "hydrogen_is": "a hydroxyl", "hydrogen": [{"nearest_O_Å": 0.99, "next_O_Å": 1.64, "between_those_O_Å": 2.58, "nearest_O's_metals": "In at 2.16 Å (6 O), In at 2.29 Å (6 O), In at 2.38 Å (4 O)", "Bader_charge_e": 0.6}], "trapped_electrons": {"of_the_highest_filled_level": "In with 4 O has 17% (and gains 0.58 e), In with 4 O has 11% (and gains 0.39 e), In with 5 O has 6% (and gains 0.24 e)", "closest_of_those_metals": "In–In at 2.90 Å, against 3.24 in the perfect film"}, "from_the_chosen_site_Å": 3.42, "film's_change": {"furthest_move": "O by 2.86 Å", "move_over_0.5_Å": "5 O and 1 In", "bonds_broken": "6 In–O", "bonds_made": "4 In–O"}, "atoms_within_3.5_Å_xyz": "H 0.00 0.00 0.00; O -0.71 -0.55 0.41; O 1.20 1.12 -0.01; In 0.63 -1.95 1.35; O -1.42 1.30 -1.64; In 0.80 1.11 -2.13; In -2.45 0.93 0.27; In 0.26 2.27 1.44; O 2.40 -1.47 0.41; O -1.53 1.36 2.20; O 0.44 -0.80 -2.97; O -0.27 -3.10 -0.45; In -2.27 -2.15 -0.40; In 3.26 0.42 0.36", "H's_wavenumbers_cm⁻¹": [3181, 1128, 791], "trapped_electrons'_Kohn–Sham_level_eV": {"r²SCAN": -0.55, "HSE06": -1.12, "DD-PBE0": -1.8, "HISS": -1.74, "HSE06, relaxed": -1.19}, "formation_energy_eV": {"r²SCAN": 1.44, "HSE06": 1.17, "DD-PBE0": 0.86, "HISS": 0.86, "HSE06, relaxed": 1.14}, "of_which_the_images'_correction_in_r²SCAN_eV": 0.05, "relaxed_at_+1,_in_r²SCAN_at_the_lower_cutoff": {"over_the_form_given_at_+1_eV": 1.95, "film's_furthest_atom_from_its_first_place_Å": 3.25}}], "level_(+1/−1)_from_the_conduction_edge_eV": {"r²SCAN": 1.28, "HSE06": 1.11, "DD-PBE0": 0.8, "HISS": 0.65, "HSE06, relaxed": 1.08}, "that_level_with_each_form_at_−1_eV": {"searched as H⁻ on metal": {"r²SCAN": 1.28, "HSE06": 1.11, "DD-PBE0": 0.8, "HISS": 0.65, "HSE06, relaxed": 1.08}, "searched as a hydroxyl beside two trapped electrons": {"r²SCAN": 1.4, "HSE06": 1.21, "DD-PBE0": 0.9, "HISS": 0.87, "HSE06, relaxed": 1.18}}, "stable_charge_at_the_conduction_edge,_before_any_hop": {"r²SCAN": "+1", "HSE06": "+1", "DD-PBE0": "+1", "HISS": "+1", "HSE06, relaxed": "+1"}, "those_methods_agree_on_it": true, "notes": ["In the first form at −1, the film doesn't go back once the defect is undone, but in r²SCAN stays 0.13 eV over where it began.", "In the second form at −1, the film doesn't go back once the defect is undone, but in r²SCAN stays 2.54 eV over where it began."], "note_on_the_runs": "A run of rough relaxations has up to four, with the time of all and the steps of the longest.", "run_times": ["rough r²SCAN relaxations of a search, in our DFT code, 59 runs (152 to 153 atoms): 55 to 1,355 s each on 4 vCPUs (AMD EPYC, AMD EPYC 9755, Intel Xeon).", "relaxations with a learned potential, and not DFT, 2 runs (153 atoms): 6 to 7 s each on one shared H100.", "r²SCAN relaxation and single point, in our DFT code, 6 runs (152 to 153 atoms): 135 to 432 s each on 8 vCPUs (AMD EPYC, Intel Xeon).", "single points in HSE06, DD-PBE0, HISS, with the search for lower states, in our DFT code, 4 runs (152 to 153 atoms): 34 to 38 s each on one H100.", "HSE06 relaxation and single point, in our DFT code, 4 runs (152 to 153 atoms): 19 to 23 s each on one H100.", "r²SCAN force constants by finite differences, in our DFT code, 3 runs (153 atoms): 326 to 925 s each on 8 vCPUs (AMD EPYC, Intel Xeon).", "the molecule H₂ in each method, in our DFT code (2 atoms): 55 s on one H200.", "single points in r²SCAN, HSE06, DD-PBE0, HISS, with the search for lower states, in our DFT code (152 atoms): 98 s on one H100.", "single points in HSE06, with the search for lower states, in our DFT code (152 atoms): 32 s on one H100."]}